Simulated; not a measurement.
{"formula": "CuZn11Ga17", "space_group": "Cm", "property": "orbital make-up of the electronic states", "method": {"name": "r²SCAN, with Löwdin's projections of the states", "program": "our DFT code", "known_error": "In our tests on 61 crystals, our DFT code and VASP agreed within 0.05 eV on a centre and 1 point on a share nine times in ten, but another choice of orbitals often changes a share by 10 to 60% of itself, and typically moves a centre by 0.1 eV, or by 0.3 for an early metal's d and 0.7 for a metal's p."}, "notes": ["Our DFT code projects the states on free atoms' orbitals, made orthogonal by Löwdin's method, and our own script averages over energy, so counts and shares are approximate.", "A shell's centre is the mean energy of the middle 80% of its filled states, over all its element's atoms, and its marks are the means around their 10% and 90% points. Its count includes its share of the bonds, so a formally empty shell has one too.", "In our tests against measurement (in arXiv:1505.05245 and arXiv:2007.11150), r²SCAN put the d states of Zn and Cd 1.6 to 3.2 eV too high.", "Energies are from the Fermi level, and states are counted down to −12 eV, or −17 for Zn 3d, Ga 4s and Ga 4p. A shell may have gaps between its marks, so its centre is a mean and needn't be a level. Weight in a distant band can pull a mark far out, and the centre too.", "Densities of states are of both spins, and are converged to about 5%, except beside narrow peaks and in dips. Those at the Fermi level are averaged over about 0.1 eV, so beside a steep edge they take in its tail.", "The rest of the states lies in shells that aren't named, such as most elements' outer s, or in no orbital, as between the atoms. Most metals' empty p shells aren't projected on, so their neighbours' counts and shares take in part of that weight."], "caution": "The crystal's structure or ground state is in some doubt; see the notes after the results.", "values": {"filled_shells": {"Cu 3d": {"electrons_per_atom": 9.7, "centre_eV": -3.75, "lower_mark_eV": -4.7, "upper_mark_eV": -2.7}, "Zn 3d": {"electrons_per_atom": 9.9, "centre_eV": -7.96, "lower_mark_eV": -8.3, "upper_mark_eV": -7.5}, "Ga 4s": {"electrons_per_atom": 1.4, "centre_eV": -5.83, "lower_mark_eV": -10.1, "upper_mark_eV": -1.3}, "Ga 4p": {"electrons_per_atom": 2.3, "centre_eV": -4.14, "lower_mark_eV": -9.0, "upper_mark_eV": -0.8}}, "states_at_the_fermi_level_per_eV_per_atom": 0.27, "mean_states_per_eV_per_atom_in_ranges_from_the_fermi_level": {"−1.5 to 0 eV": 0.31, "−0.3 to 0 eV": 0.26, "0 to 0.3 eV": 0.3, "0 to 1.5 eV": 0.33}, "shares_at_the_fermi_level_percent": {"Ga 4p": 58, "Ga 4s": 22, "Zn 3d": 2, "Cu 3d": 1, "the rest": 17}, "states_at_the_fermi_level_per_eV_per_atom_of_its_element": {"Cu 3d": 0.089, "Zn 3d": 0.011, "Ga 4s": 0.1, "Ga 4p": 0.27}}, "structure": {"cell": {"a": 9.877, "b": 14.06, "c": 8.557, "beta": 125.38}, "sites": [["Cu", "2a", -0.0026, 0, -0.0088], ["Zn", "2a", 0.1908, 0, 0.3524], ["Zn", "4b", 0.0068, 0.3992, 0.187], ["Zn", "4b", 0.0682, 0.1202, 0.5584], ["Zn", "4b", 0.1045, 0.3022, 0.9871], ["Zn", "4b", 0.2122, 0.4061, 0.7955], ["Zn", "4b", 0.283, 0.2964, 0.3612], ["Ga", "2a", 0.2135, 0, 0.9276], ["Ga", "2a", 0.3073, 0, 0.705], ["Ga", "2a", 0.5052, 0, 0.4645], ["Ga", "2a", 0.605, 0, -0.0089], ["Ga", "2a", 0.8016, 0, 0.3906], ["Ga", "4b", 0.1006, 0.2982, 0.4938], ["Ga", "4b", 0.2369, 0.1382, 0.1756], ["Ga", "4b", 0.2925, 0.2138, 0.8852], ["Ga", "4b", 0.3806, 0.1606, 0.6061], ["Ga", "4b", 0.4564, 0.3566, 0.774], ["Ga", "4b", 0.402, 0.399, 0.1769]], "relaxed_in": "r²SCAN", "starting_structure": "a calculated one from the Alexandria database"}, "ground_state": {"method": "r²SCAN", "program": "our DFT code", "energy_above_hull_meV_per_atom": 99, "magnetic_order": "none"}, "notes_on_the_results": {"notes": ["Within 1.5 eV of the Fermi level the density of states, per eV and atom and averaged over about 0.1 eV, is highest (0.37) at the upper end of that range. Within 1.5 eV of the Fermi level it is lowest (0.25) at −0.10 eV.", "The remaining notes are on the crystal's structure and ground state.", "The crystal's relaxation moved far from the starting structure."]}, "run_times": {"this_property": ["Our DFT code, r²SCAN single point with density of states (29 atoms, 5×5×5 k-mesh, 10×10×10 k-mesh for the density of states): 18 min on 16 vCPUs (Intel Xeon)."]}}